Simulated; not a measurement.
{"formula": "CaVTeO6", "space_group": "P-31c", "property": "magnetic ground state among collinear orders", "method": {"name": "r²SCAN", "program": "dft", "known_error": "On insulators without a U in our tests, it told rightly whether a magnet has a net moment or is an antiferromagnet in 124 of 135, missed measured ordered moments by 0.4 μB on average, and gave an order to 9 of 22 that really have none. Its competing phases and elements may have used one too. Put on one zero, their energies agreed within 0.13 meV per atom in nine of ten, but about one magnetic run in fifty ended in another state."}, "notes": ["The moments are spins alone, and a site's is that within a sphere whose radius is about 0.4 of its atom's shortest bond.", "The values with spin–orbit coupling rest on a further run, with no atom moved and the spins started along c. All the others leave it out.", "The nearest spins form triangles, whose three spins can't all be opposed. So a non-collinear order, which this search leaves out, may be lower."], "caution": "Some of these results are doubtful; see the notes after them.", "values": {"magnetic_order": "antiferromagnetic", "kind_of_order_is_decided_in_this_method": true, "net_moment_μB_per_formula_unit": 0.0, "site_moments_μB": {"V": [0.77, -0.77]}, "with_spin_orbit": {"sizes_of_spin_moments_μB": {"V": 0.77}}, "without_it_on_the_same_k_points": {"sizes_of_spin_moments_μB": {"V": 0.77}}, "list_of_orders": [{"order": "the ground state's order (spins opposed in 2/3 of the V–V pairs at 5.13 Å and 1/3 at 5.82 Å)", "energy_meV_per_magnetic_atom": -4.1}, {"order": "spins opposed in 2/3 of the V–V pairs at 5.13 Å and half at 5.82 Å", "energy_meV_per_magnetic_atom": -4.0}, {"order": "spins opposed in 2/3 of the V–V pairs at 5.13 Å and 2/3 at 5.82 Å", "energy_meV_per_magnetic_atom": -3.9}, {"order": "parallel spins", "energy_meV_per_magnetic_atom": 0}]}, "structure": {"cell": {"a": 5.126, "c": 10.03}, "sites": [["Ca", "2b", 0, 0, 0], ["V", "2c", "1/3", "2/3", 0.25], ["Te", "2d", "2/3", "1/3", 0.25], ["O", "12i", 0.0008, 0.3758, 0.6437]], "relaxed_in": "r²SCAN", "starting_structure": "a calculated one from the Alexandria database"}, "ground_state": {"method": "r²SCAN", "program": "dft", "energy_above_hull_meV_per_atom": 38}, "notes_on_the_results": {"notes": ["By their coarse meshes of k-points, the list's energies can be several meV off.", "Spins are opposed in 2/3 of the V–V pairs at 5.13 Å and in 1/3 at 5.82 Å. The spins form (100) layers 1.5 to 3.0 Å apart, two up and two down.", "This is the lowest state found from seven collinear starts. The list's distances and energies, per V, are from rougher runs with fewer k-points, on the structure to which parallel spins first relaxed. With the two compared states relaxed and with the full k-points, this state lies 4.1 meV per V below parallel spins. The list leaves out further states, from +0.3 up.", "Parallel spins gain 7.4 meV per V by a distortion that changes the crystal's symmetry, to which an opposed order led, and the comparison allows for that.", "In its magnetic order, a distortion strains the crystal by up to 1.7% and shifts atoms by up to 0.05 Å, which is averaged out in the structure that is given. Before that averaging, V has 6 O (2 at 1.90, 2 at 1.91 and 2 at 2.00 Å).", "Without a U, the gap in r²SCAN of a compound with moments on an open d shell can be several times too narrow."]}}